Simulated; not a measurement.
{"title": "Selective deposition: the packing of a layer of tBuCOOH [pivalic acid] on bare Ru(0001)", "series": [{"series": "Selective deposition: a layer of tBuCOOH [pivalic acid] on each surface", "what_changes": "the surface"}, {"series": "Selective deposition: a layer of each inhibitor on bare Ru(0001)", "what_changes": "the inhibitor"}], "layer": "a layer of C₅H₉O₂ from tBuCOOH, held by O–Ru bonds", "equation": "tBuCOOH → C₅H₉O₂* + ½ H₂", "notation": "A star marks what is bound to the surface.", "method": {"slab": "The slab was cut from the bulk crystal, with 4 atomic layers. The lowest 2 are held at the bulk's places. Its pattern was then repeated in a wider cell. For this record DFT relaxed all but the 50 held atoms of the slab's 100 (Ru₁₀₀), in a periodic cell of 13.49 by 13.49 Å at 120° (1.57 nm²) that is 25 Å high.", "dft": "Plane-wave PAW DFT, with a cutoff of 540 eV (around which the plane waves fade out), a 2×2 mesh of k-points shifted from Γ by 0.5 and 0.5 of a step, Gaussian smearing of 0.2 eV and a dipole correction. Each gas is one molecule in a box, at the same cutoff. Structures were converged on r²SCAN+rVV10's own forces, nearly always to 0.04 eV/Å, and to 0.1 unless a doubt says otherwise, by our optimiser, in which a learned potential only chooses the next point. Each energy is then a single point with a search for lower electronic states, magnetic ones included. The values in optB88-vdW, rev-vdW-DF2 and RPBE are such single points on r²SCAN+rVV10's structures, and not those methods' own minima or saddles. RPBE has no dispersion term, so can put a state that dispersion binds, as it does a large adsorbed molecule, far too high.", "form": "Its form is the product of a first reaction on the clean face: scission of its O–H bond. Our rule on r²SCAN+rVV10's rates picked it as the likeliest to last, of the forms that were calculated. The hydrogen that it leaves on the face is taken to go as H₂, with no barrier calculated. The fragment may well go on to lose more, which this layer leaves out.", "search": "Molecules were added one at a time, from 693 starts in all, which the potential PET-MAD (PET-MAD-S 1.6, learned from r²SCAN without spin), with D3(BJ) added, relaxed and ranked. The molecules could change their sites, and evenly spaced starts were tried too. The best were also annealed from 450 K with a second learned potential. At each listed coverage DFT took a few steps from the best few of each search, and relaxed the lowest. A lower packing may exist.", "lower_forms": "In r²SCAN+rVV10, the search for a precursor's reactions on this layer found the layer with a hole 0.11 eV lower. In r²SCAN+rVV10, a start from the packing of an inhibitor with other tails found the cell with 3 molecules 0.12 eV lower. DFT relaxed each such form, in which molecules or protons have moved, and perhaps some of the face's own atoms and bonds. The energies below are the lowest forms', but the structures, their other properties and the run times are the first search's. RPBE wasn't run on all those forms, so some energies lack it."}, "known_errors": ["This method's transition states missed our check against measurements: r²SCAN+rVV10 put 18 of 19, mostly of small molecules on silicon and metals, lower against the gas than experiments do, and was off by 0.38 eV on average (76% of their mean size, or 3.7 decades in a rate at 250 °C), and rev-vdW-DF2 by 0.30 eV (59%). A second check judged r²SCAN+rVV10's mean errors by pass marks that we fixed beforehand. Its measurements are mostly of small molecules, and its desorptions mostly of weakly bound ones, near 200 K. The 55 free-energy barriers to desorption from metals were 22% off, mostly too high, which passes, but is no better than guessing one value for all (rev-vdW-DF2 was 30% off, mostly too low, and misses). Without Au and Ag r²SCAN+rVV10's error is 32%, which would miss. The 31 on bare oxides and graphite were 18% off, which passes (rev-vdW-DF2 was 29% off, and misses). The 20 prefactors of desorption were 1.5 decades off, mostly too high, which only just passes, but is no better than guessing one value for all. The 16 free-energy barriers to a first reaction on metals were 26% off, mostly too low, which misses (rev-vdW-DF2 was 26% off, mostly too low, and misses). The 14 free-energy barriers to a layer's decomposition on metals were 51% off, mostly too high, which misses, and is no better than guessing one value for all (rev-vdW-DF2 was 50% off, and misses). The worst was four times too high, in a perfect layer that left its fragments no free site, and 3 more layers gave no value. The 10 chances that a precursor reacts at a collision were 4.2 decades off, too high in 8, which misses, and is no better than guessing one value for all (rev-vdW-DF2 was 4.0 decades off, too high in 8, and misses). About half of those references are our estimates from the dose that saturates a face, whereas the calculation is for its best site. The 12 chances that H₂ or CH₄ reacts at a collision with a metal were 1.6 decades off, too high in 12, which passes (rev-vdW-DF2 was 1.0 decades off, too high in 10, and passes). The 43 full layers' densities were 27% off, which misses. On metals the outcome was right for 42 of 43 molecules that react on heating, and 18 of 27 that leave whole, which misses. Another 5 of its slowest cases hadn't ended. No rate was checked for a precursor of Mo, Ru or Hf, on a native oxide, or for any precursor on a layer.", "Of 30 random early layers that were searched again, twice as hard and from another seed, 28 (nine on conductors) were compared in r²SCAN+rVV10, as the other two had since been given another form. The full layer's count changed in 10 (36%), by one molecule in seven and by two in three, so its density is rough. At the same coverage the mean energy of adding moved by 0.05 eV on average (4% of its mean size), either way. The first molecule's moved by over 0.1 eV in five, and by 0.69 eV (32%) at most.", "Every molecule takes one form, that of the first on the clean face, and counts only if it lies about as close to the face as that. Later reactions, such as further bonds to the face or cross-links, are left out, as are the barriers to adding each molecule. The cell holds a whole number of molecules, so the density comes in steps of 0.63 per nm². A real layer has disorder and gaps that so small a cell can't show.", "Energies are electronic ones, extrapolated to no smearing, with no zero-point, thermal or entropy terms and no spin–orbit coupling. They hold for this slab and coverage, and the slab's size wasn't varied for this case.", "These are calculated steps on ideal slabs, and no forecast of whether or where a film grows, even where the methods agree. A rule that we built on such steps called 22 of 50 published cases of selective deposition rightly (44%), where always saying “no selectivity” gets 25."], "coverages": {"about": "An energy of adding is the equation's, for each molecule that was added since the row before, and is negative where that is favourable. Heights are those of each molecule's top atom above the clean face's four highest heavy atoms. The hidden share and the widest opening (a circle's diameter) are of the molecules' van der Waals spheres, seen from straight above. The spacing is the mean distance to the nearest molecule's foot. Charges are Bader's, for each molecule's largest fragment. All but the energies are r²SCAN+rVV10's.", "in_order": [{"molecules": 0, "per_nm2": 0.0, "dipole_e_Å": 0.04, "work_function_eV": 5.14}, {"molecules": 1, "per_nm2": 0.6, "energy_of_adding_eV": {"r²SCAN+rVV10": -1.71, "rev-vdW-DF2": -1.49, "optB88-vdW": -1.61, "RPBE": -0.54}, "bonds_to_the_face": {"O–Ru": {"for_each_molecule": 2.0, "mean_Å": 2.08}}, "heights_Å": [5.9], "spacing_Å": 13.5, "hidden_share": 0.19, "widest_opening_Å": 8.8, "charge_e": -0.58, "dipole_e_Å": 0.43, "work_function_eV": 4.69}, {"molecules": 2, "per_nm2": 1.3, "bonds_to_the_face": {"O–Ru": {"for_each_molecule": 2.0, "mean_Å": 2.08}}, "heights_Å": [5.9, 5.9], "spacing_Å": 4.9, "hidden_share": 0.37, "widest_opening_Å": 7.4, "charge_e": -0.59, "dipole_e_Å": 0.7, "work_function_eV": 4.37}, {"molecules": 3, "per_nm2": 1.9, "bonds_to_the_face": {"O–Ru": {"for_each_molecule": 2.0, "mean_Å": 2.09}}, "heights_Å": [5.9, 5.9, 6.0], "spacing_Å": 4.8, "hidden_share": 0.55, "widest_opening_Å": 6.9, "charge_e": -0.6, "dipole_e_Å": 0.9, "work_function_eV": 4.13}, {"molecules": 4, "per_nm2": 2.5, "bonds_to_the_face": {"O–Ru": {"for_each_molecule": 2.0, "mean_Å": 2.09}}, "heights_Å": [5.8, 5.8, 5.9, 5.9], "spacing_Å": 5.3, "hidden_share": 0.75, "widest_opening_Å": 3.6, "charge_e": -0.61, "dipole_e_Å": 1.08, "work_function_eV": 3.9}, {"molecules": 5, "per_nm2": 3.2, "bonds_to_the_face": {"O–Ru": {"for_each_molecule": 2.0, "mean_Å": 2.1}}, "heights_Å": [5.8, 5.9, 5.9, 5.9, 6.0], "spacing_Å": 4.6, "hidden_share": 0.86, "widest_opening_Å": 2.2, "charge_e": -0.62, "dipole_e_Å": 1.17, "work_function_eV": 3.79}, {"molecules": 6, "per_nm2": 3.8, "is": "the full layer", "bonds_to_the_face": {"O–Ru": {"for_each_molecule": 2.0, "mean_Å": 2.1}}, "heights_Å": [5.8, 5.9, 5.9, 5.9, 5.9, 6.0], "spacing_Å": 4.2, "hidden_share": 0.93, "widest_opening_Å": 3.1, "charge_e": -0.61, "dipole_e_Å": 1.2, "work_function_eV": 3.74}, {"molecules": 7, "per_nm2": 4.4, "is": "one more than the full layer", "bonds_to_the_face": {"O–Ru": {"for_each_molecule": 2.0, "mean_Å": 2.11}}, "heights_Å": [5.5, 5.6, 5.6, 5.6, 5.7, 5.9, 6.0], "spacing_Å": 3.9, "hidden_share": 1.0, "widest_opening_Å": 0.2, "charge_e": -0.61, "dipole_e_Å": 1.35, "work_function_eV": 3.54}]}, "full_layer": {"criterion": "By our own criterion the layer is full once further molecules would each gain over 1.3 eV less than the first, on average. That is, roughly and within bounds of our own, how much more weakly a molecule could bind and still be taken up and stay at 200 °C.", "molecules": 6, "per_nm2": 3.8, "count_by_each_method_among_the_listed_coverages": {"r²SCAN+rVV10": 6, "rev-vdW-DF2": 6, "optB88-vdW": 6, "RPBE": 4}}, "values": [{"quantity": "the energy of adding the first molecule", "eV": {"r²SCAN+rVV10": -1.71, "rev-vdW-DF2": -1.49, "optB88-vdW": -1.61, "RPBE": -0.54}, "agreement": "The slab's 3 methods with dispersion agree on the sign, and span 0.22 eV, or 13% of r²SCAN+rVV10's value. RPBE, without dispersion, has the same sign as r²SCAN+rVV10."}, {"quantity": "the mean energy of adding a molecule, up to the full layer", "eV": {"r²SCAN+rVV10": -1.6, "rev-vdW-DF2": -1.29, "optB88-vdW": -1.5, "RPBE": 0.36}, "agreement": "The slab's 3 methods with dispersion agree on the sign, and span 0.31 eV, or 19% of r²SCAN+rVV10's value. RPBE, without dispersion, has the opposite sign to r²SCAN+rVV10."}], "notes": ["On a 3×3 mesh of k-points, r²SCAN+rVV10 moves the first molecule's energy by +0.01 eV (1%).", "On a 3×3 mesh of k-points, r²SCAN+rVV10 moves the full layer's mean energy by +0.00 eV (0%)."], "structure": {"about": "The full layer as r²SCAN+rVV10 relaxed it, in Å, without the hydrogens on carbon. The vacuum lies along +z.", "cell_in_the_plane": [[13.49, 0.0], [-6.74, 11.68]], "molecules": ["C 0.96 9.68 17.30; C -0.06 9.07 16.35; C -1.42 9.01 17.02; C 0.38 7.64 15.98; C -0.07 9.76 14.98; O -1.18 9.88 14.39; O 1.05 10.00 14.45", "C 5.92 2.94 17.31; C 5.22 2.00 16.33; C 3.76 2.43 16.12; C 5.27 0.58 16.85; C 5.83 2.05 14.94; O 5.78 3.18 14.35; O 6.25 0.99 14.41", "C 8.94 6.98 17.38; C 9.54 6.25 16.18; C 8.68 5.03 15.82; C 10.95 5.78 16.52; C 9.54 7.13 14.92; O 8.41 7.45 14.44; O 10.65 7.39 14.38", "C -6.59 10.00 16.12; C -5.50 11.05 16.38; C -4.48 10.47 17.33; C -6.09 12.33 16.96; C -4.95 11.28 14.97; O -4.22 10.39 14.45; O -5.40 12.30 14.37", "C 10.68 2.32 17.34; C 10.36 1.29 16.26; C 8.87 1.32 15.91; C 10.70 -0.10 16.75; C 11.07 1.64 14.95; O 10.82 2.77 14.45; O 11.76 0.74 14.39", "C 4.08 8.18 16.91; C 4.18 6.77 16.38; C 3.43 5.81 17.32; C 5.64 6.37 16.25; C 3.64 6.67 14.96; O 3.19 7.71 14.39; O 3.77 5.55 14.39"], "atoms_of_the_face_that_they_are_bonded_to": "Ru 12.11 0.76 12.31; Ru 6.72 0.81 12.34; Ru 1.34 0.79 12.31; Ru 10.80 3.10 12.35; Ru 5.42 3.14 12.30; Ru 4.01 5.45 12.31; Ru 8.11 7.76 12.35; Ru 2.72 7.77 12.33; Ru -2.69 7.75 12.32; Ru 1.33 10.13 12.36; Ru -1.34 10.10 12.32; Ru -4.06 10.16 12.34"}, "run_times": ["search for a layer's packing with the learned potential PET-MAD and D3(BJ), 8 runs (116 to 228 atoms): 181 to 1,093 s each on 32 vCPUs (AMD EPYC, Intel Xeon).", "r²SCAN+rVV10 relaxation, with the learned potential PET-MAD choosing the steps, 3 runs (100 to 180 atoms): 81 to 640 s each on 16 vCPUs (AMD EPYC, Intel Xeon).", "r²SCAN+rVV10 single point, with a search for lower electronic states, 11 runs (100 to 228 atoms): 1,472 to 3,294 s each on 16 vCPUs (AMD EPYC, Intel Xeon).", "anneals by molecular dynamics, and relaxations with a learned potential, and not DFT, 8 runs (116 to 228 atoms): 56 to 78 s each on one shared H100.", "r²SCAN+rVV10 start of a relaxation, with the learned potential PET-MAD choosing the steps, 38 runs (116 to 228 atoms): 122 to 1,673 s each on 16 vCPUs (AMD EPYC, Intel Xeon).", "r²SCAN+rVV10 relaxation of a molecule in the DFT code, with the learned potential PET-MAD choosing the steps, 2 runs (2 to 17 atoms): 11 to 28 s each on 8 vCPUs (AMD EPYC).", "r²SCAN+rVV10 single point of a molecule in the DFT code, with a search for lower electronic states, 2 runs (2 to 17 atoms): 20 to 29 s each on 8 vCPUs (AMD EPYC).", "search for a layer's weakest molecule with the learned potential PET-MAD and D3(BJ) (196 atoms): 80 s on 16 vCPUs (Intel Xeon).", "rev-vdW-DF2 single point, with a search for lower electronic states, 9 runs (100 to 212 atoms): 625 to 3,493 s each on 16 vCPUs (AMD EPYC, Intel Xeon).", "optB88-vdW single point, with a search for lower electronic states, 9 runs (100 to 212 atoms): 572 to 2,375 s each on 16 vCPUs (AMD EPYC, Intel Xeon).", "RPBE single point, with a search for lower electronic states, 9 runs (100 to 212 atoms): 661 to 3,007 s each on 16 vCPUs (AMD EPYC, Intel Xeon).", "rev-vdW-DF2 single point of a molecule in the DFT code, with a search for lower electronic states, 2 runs (2 to 17 atoms): 18 to 24 s each on 8 vCPUs (AMD EPYC).", "optB88-vdW single point of a molecule in the DFT code, with a search for lower electronic states, 2 runs (2 to 17 atoms): 16 to 24 s each on 8 vCPUs (AMD EPYC).", "RPBE single point of a molecule in the DFT code, with a search for lower electronic states, 2 runs (2 to 17 atoms): 9 to 20 s each on 8 vCPUs (AMD EPYC).", "r²SCAN+rVV10 single point, with a search for lower electronic states, 3 runs (100 to 196 atoms): 842 to 3,225 s each on 32 vCPUs (AMD EPYC, Intel Xeon)."]}